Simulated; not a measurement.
{"formula": "LiTlHfF6", "space_group": "P-31c", "property": "spin–orbit splittings at the band edges", "method": {"name": "r²SCAN with spin–orbit coupling", "program": "dft", "known_error": "In our tests on 11 semiconductors with no atom heavier than tellurium, r²SCAN's split-off energies were typically 5% under the measured ones (in Carrier and Wei, arXiv:cond-mat/0403409), while its gaps are usually too narrow, and its spin splittings have had only one test against measurement (Sakano et al., arXiv:1205.3005)."}, "notes": ["The bands, and so the gap, were made self-consistent with spin–orbit coupling, with no atom moved.", "The crystal has an inversion, which with time reversal keeps every level twofold, so no band's spins are split.", "The remaining notes are on the crystal's structure and ground state.", "The gap of a halide in r²SCAN is typically 25 to 35% too narrow, by our tests.", "With spin–orbit coupling a gap in r²SCAN is usually too narrow, so it needn't be nearer the real one than the gap without."], "structure": {"cell": {"a": 5.395, "c": 12.102}, "sites": [["Li", "2c", "1/3", "2/3", 0.25], ["Tl", "2b", 0, 0, 0], ["Hf", "2d", "2/3", "1/3", 0.25], ["F", "12i", 0.005, 0.3851, 0.6572]], "relaxed_in": "r²SCAN", "starting_structure": "a calculated one from the Alexandria database"}, "values": {"r²SCAN_gap_without_the_coupling_eV": 5.94, "r²SCAN_gap_with_the_coupling_eV": 5.61, "valence_top_at": "Γ", "conduction_bottom_at": "M", "valence_spin_splitting_meV": 0, "valence_spin_splitting_coefficient_α_eV_Å": 0, "conduction_spin_splitting_meV": 0, "conduction_spin_splitting_coefficient_α_eV_Å": 0}, "ground_state": {"method": "r²SCAN", "program": "dft", "energy_above_hull_meV_per_atom": 37, "magnetic_order": "none"}, "notes_on_the_results": {"notes": ["Without the coupling, neither edge is a threefold level that lies clear of the other bands, so no split-off energy is given."]}, "run_times": {"this_property": ["r²SCAN+SOC single point with band energies (18 atoms, 48 k-points, with a search for the band edges over many further k-points): 18 s on 16 vCPUs (Intel Xeon)."]}}